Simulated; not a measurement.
{"material": "amorphous SiO₂/largely crystalline HfO₂ with an oxide layer of 50% Dy and 50% Mg", "family": "dipole layers between amorphous silica and largely crystalline hafnia", "design": {"dopant": "Mg", "codopant": "Dy", "share": 50}, "added_cations_1e14_per_cm2": {"Dy": 3.63, "Mg": 3.63}, "method": "Learned potentials made this structure. NEP89 quenched the two films, and PET-MAD relaxed them, and then, with every mass set to 25 u, melted the middle of the stack at 5000 K, held it at 3200 K for 4.5 ps, cooled it to 1400 K in 9 ps and then to 100 K, and relaxed it. r²SCAN in our DFT code at 500 eV (PAW, Γ point, dipole correction) then relaxed it for up to 12 steps, towards 0.12 eV/Å. Atoms tagged 0 stayed where the potentials put them, and those tagged 2 moved as one body. The undoped stacks' and crystalline oxides' values were calculated beforehand in our DFT code, with the same PAW files. A threshold shift is the vacuum step of a blank, which is the same stack with a layer of HfO₂, less this stack's. The learned potential is poor for open 4f shells, so it melted Y in place of Dy, and only the DFT relaxation tells the two apart. There Dy is trivalent, with its 4f electrons held in the core, so their levels are left out of the gap.", "check_against_measurements": "This method missed its check: for six elements, differences between mean shifts were 0.32 V off, where 0.25 was allowed and predicting no change gives 0.44. That supports a large change's direction, and not its size. The other quantities are unchecked. Measured with Dy alone, in other stacks: about −0.25 V from a 1 nm cap, of which an unknown share reached the interface (Van Elshocht et al., Journal of Vacuum Science and Technology B 27, 209, 2009).", "limits": "There is no silicon channel, gate metal or fixed charge, and the layer was put at the interface by hand. The potentials have no explicit long-range electrostatics. PET-MAD's energies favour large dipoles more than r²SCAN's do, so it probably exaggerates differences between layers. The slab's free faces can set its gap. The melt's height is fixed by an assumed volume for each oxide, which the added thickness mostly repeats.", "note": "This is one small glass. Its step scatters from glass to glass by 0.6 to 1.2 V, depending on the layer, so only the mean of many is a prediction. A state's shares are as our DFT code divides it among the atoms, and another division would give other shares.", "caution": "Some of these results are doubtful; see the notes after them.", "zero_of_the_shifts": "The blank only adds HfO₂ to HfO₂, which should shift nothing, yet its vacuum step lies 0.26 ± 0.05 V from that of the stack with no layer, for an unknown cause. So the zero of these shifts is unsure by about that much, and those from the blank were mostly more negative than the measured ones.", "threshold_shift_of_all_cells_V": {"mean": -0.388, "standard_error": 0.078, "cells": 128, "mean_from_the_stack_with_no_layer": -0.124}, "r2SCAN": {"vacuum_step_hafnia_less_silica_eV": -1.542, "slab_gap_eV": 4.016, "highest_filled_state_shares": {"O": 0.94, "Si": 0.01, "Hf": 0.01, "Mg": 0.03, "Dy": 0.01}, "lowest_empty_state_shares": {"O": 0.58, "Si": 0.06, "Hf": 0.18, "Mg": 0.07, "Dy": 0.11}, "threshold_shift_V": -0.402, "largest_force_left_eV_per_angstrom": 0.034, "dopants": {"Dy": {"effective_coordination_number": 5.21, "oxygen_bond_angstrom": 2.261, "share_of_its_oxygens_on_Si": 0.45, "share_of_its_oxygens_on_Hf": 0.5}, "Mg": {"effective_coordination_number": 3.8, "oxygen_bond_angstrom": 1.97, "share_of_its_oxygens_on_Si": 0.62, "share_of_its_oxygens_on_Hf": 0.38}}, "Si_O_Si_bridges": 43, "oxygens_on_one_Si": 11, "O_O_bonds": 0}, "structure_from_the_learned_potentials": {"cell_angstrom": [10.5, 10.5, 29.0], "elements": "O O O O O Si Si O Si Si Si Si O O O O O O Si O O O Si O Si Si O Si Si O O O O O O Si O O O O Si O O O O Si Si Si O O O Si Si Si O O O O O O O Si O O O Si O O Si Si O O Hf Hf O Hf Hf O Hf O O O O O Hf O O O O Hf O O Hf Hf Hf Hf Hf O Hf O O Hf Hf O O O O O O O O Hf O O Hf O Hf O O O O O Hf O O Hf O O O O O Hf O O O O Hf O Hf O O O Hf O O O Mg O O Mg Dy Dy Dy O O Mg Dy O Mg O O O", "tags": "111000101010110100111100010011000101110011101011010100111101110001110000212121122211121111122121111122212111222222222221211111122122211121121222111111111111111111", "positions_angstrom": [[7.55, 0.241, 10.462], [1.502, 7.519, 10.258], [10.026, 6.278, 11.262], [3.056, 2.138, 5.508], [9.836, 2.84, 7.801], [6.588, 8.017, 8.758], [9.376, 5.192, 12.301], [6.633, 6.939, 7.554], [2.867, 8.18, 9.623], [5.746, 5.693, 7.066], [6.325, 3.608, 11.163], [9.728, 3.36, 6.246], [10.014, 9.574, 10.453], [6.886, 2.351, 12.013], [7.892, 8.933, 8.603], [10.29, 0.833, 12.319], [4.562, 0.267, 6.675], [6.863, 2.815, 7.741], [6.584, 6.03, 11.395], [2.838, 3.391, 14.703], [4.973, 0.482, 11.631], [6.583, 7.192, 10.192], [1.737, 2.535, 6.342], [1.404, 1.349, 7.418], [3.181, 6.99, 6.921], [0.796, 6.038, 10.259], [0.522, 5.616, 8.75], [4.098, 9.515, 7.542], [0.448, 9.976, 11.796], [3.176, 1.036, 13.595], [2.936, 9.624, 8.694], [5.341, 8.984, 8.431], [10.031, 4.957, 6.372], [9.711, 3.688, 11.708], [1.696, 6.51, 6.52], [0.686, 3.194, 11.107], [3.855, 8.122, 10.924], [3.055, 6.804, 13.302], [3.284, 7.019, 8.556], [5.412, 4.876, 8.427], [3.563, 0.017, 12.364], [0.545, 2.091, 9.89], [7.349, 4.714, 10.524], [1.871, 3.975, 7.11], [5.99, 0.62, 15.945], [6.883, 3.196, 6.146], [2.088, 2.257, 13.758], [6.909, 2.024, 16.195], [3.531, 8.483, 6.419], [0.729, 2.011, 14.643], [0.426, 2.668, 5.386], [4.127, 7.689, 12.475], [5.512, 3.273, 8.541], [0.095, 1.511, 8.373], [1.725, 2.71, 12.264], [5.486, 4.793, 11.927], [1.455, 4.633, 10.777], [10.216, 5.218, 13.717], [6.562, 4.777, 6.017], [7.855, 5.866, 12.635], [7.178, 0.078, 13.131], [8.728, 10.024, 9.513], [9.449, 0.382, 8.276], [4.343, 6.039, 6.341], [8.344, 2.953, 5.538], [6.644, 0.739, 11.751], [5.437, 2.819, 10.059], [5.664, 7.126, 12.52], [0.892, 5.282, 7.212], [4.426, 1.811, 6.299], [4.299, 2.592, 7.722], [5.72, 2.302, 5.451], [7.381, 1.847, 23.184], [0.39, 2.881, 19.448], [2.128, 0.704, 23.603], [0.401, 8.118, 19.516], [3.88, 1.854, 23.184], [5.653, 9.505, 19.898], [9.274, 0.288, 18.171], [2.125, 5.958, 23.611], [0.378, 3.107, 21.605], [9.128, 8.397, 23.553], [9.099, 10.207, 16.099], [9.162, 9.557, 19.86], [3.872, 2.938, 19.438], [5.633, 0.704, 23.607], [3.739, 1.47, 17.721], [3.734, 6.736, 17.798], [2.155, 1.737, 19.768], [7.34, 2.948, 19.453], [7.591, 4.332, 18.023], [0.376, 5.633, 21.797], [3.876, 7.108, 23.181], [2.13, 0.251, 18.391], [9.129, 9.765, 22.075], [9.155, 5.584, 18.447], [7.342, 8.115, 19.501], [5.568, 4.163, 19.875], [8.252, 8.363, 16.243], [2.149, 6.997, 19.711], [9.126, 5.956, 23.614], [0.377, 1.85, 23.184], [5.63, 9.768, 22.078], [9.082, 7.001, 19.876], [5.628, 5.96, 23.611], [2.133, 9.513, 19.972], [5.714, 6.972, 19.421], [2.066, 4.292, 19.828], [7.381, 0.382, 21.786], [5.628, 3.146, 23.558], [9.129, 3.142, 23.567], [2.127, 9.771, 22.075], [2.125, 8.399, 23.547], [0.377, 8.359, 21.594], [7.379, 7.104, 23.183], [0.377, 0.386, 21.789], [9.128, 4.514, 22.092], [7.388, 3.105, 21.605], [5.624, 8.4, 23.553], [0.477, 9.478, 18.0], [3.879, 8.36, 21.595], [7.476, 1.588, 17.721], [2.108, 5.641, 18.109], [1.774, 5.659, 15.816], [9.116, 1.783, 19.6], [5.552, 0.197, 18.149], [0.2, 4.178, 17.766], [7.383, 8.354, 21.597], [3.877, 5.632, 21.798], [0.482, 1.477, 17.872], [3.882, 0.386, 21.791], [5.628, 4.52, 22.089], [2.13, 3.145, 23.559], [7.353, 9.49, 17.948], [9.218, 4.263, 19.995], [7.743, 6.936, 17.663], [0.376, 7.106, 23.181], [5.246, 5.709, 15.409], [3.946, 8.003, 19.42], [9.127, 0.699, 23.605], [0.359, 8.883, 12.99], [7.38, 5.632, 21.797], [2.125, 4.518, 22.087], [3.88, 3.107, 21.602], [2.165, 10.198, 11.551], [9.618, 7.269, 15.47], [3.953, 2.794, 16.278], [4.163, 9.203, 13.242], [6.797, 8.243, 14.99], [5.887, 9.833, 14.406], [0.776, 7.156, 14.197], [9.23, 0.8, 14.16], [0.365, 4.01, 15.544], [5.814, 3.176, 16.384], [3.587, 4.104, 17.744], [6.502, 6.48, 14.2], [5.602, 5.408, 17.53], [8.162, 2.363, 15.238], [3.478, 5.411, 14.718], [3.871, 9.502, 17.998], [5.606, 1.692, 19.485], [0.319, 6.708, 18.02]]}, "structure_after_r2SCAN": {"cell_angstrom": [10.5, 10.5, 29.0], "elements": "O O O O O Si Si O Si Si Si Si O O O O O O Si O O O Si O Si Si O Si Si O O O O O O Si O O O O Si O O O O Si Si Si O O O Si Si Si O O O O O O O Si O O O Si O O Si Si O O Hf Hf O Hf Hf O Hf O O O O O Hf O O O O Hf O O Hf Hf Hf Hf Hf O Hf O O Hf Hf O O O O O O O O Hf O O Hf O Hf O O O O O Hf O O Hf O O O O O Hf O O O O Hf O Hf O O O Hf O O O Mg O O Mg Dy Dy Dy O O Mg Dy O Mg O O O", "tags": "111000101010110100111100010011000101110011101011010100111101110001110000212121122211121111122121111122212111222222222221211111122122211121121222111111111111111111", "positions_angstrom": [[7.589, 0.292, 10.376], [1.541, 7.536, 10.269], [10.085, 6.3, 11.265], [3.056, 2.138, 5.508], [9.836, 2.84, 7.801], [6.588, 8.017, 8.758], [9.399, 5.17, 12.234], [6.633, 6.939, 7.554], [2.886, 8.196, 9.604], [5.746, 5.693, 7.066], [6.34, 3.61, 11.134], [9.728, 3.36, 6.246], [10.036, 9.518, 10.392], [6.923, 2.361, 11.975], [7.892, 8.933, 8.603], [10.359, 0.9, 12.088], [4.562, 0.267, 6.675], [6.863, 2.815, 7.741], [6.61, 6.02, 11.349], [2.855, 3.449, 14.526], [5.028, 0.48, 11.522], [6.62, 7.18, 10.163], [1.737, 2.535, 6.342], [1.404, 1.349, 7.418], [3.181, 6.99, 6.921], [0.841, 6.058, 10.242], [0.522, 5.616, 8.75], [4.098, 9.515, 7.542], [0.499, 10.0, 11.688], [3.272, 1.049, 13.477], [2.936, 9.624, 8.694], [5.341, 8.984, 8.431], [10.031, 4.957, 6.372], [9.762, 3.688, 11.609], [1.696, 6.51, 6.52], [0.748, 3.21, 11.029], [3.94, 8.158, 10.836], [3.054, 6.846, 13.118], [3.284, 7.019, 8.556], [5.412, 4.876, 8.427], [3.617, 0.016, 12.247], [0.614, 2.117, 9.824], [7.371, 4.697, 10.48], [1.871, 3.975, 7.11], [6.105, 0.815, 15.674], [6.883, 3.196, 6.146], [2.172, 2.254, 13.608], [7.042, 2.21, 15.911], [3.531, 8.483, 6.419], [0.813, 1.972, 14.455], [0.426, 2.668, 5.386], [4.185, 7.716, 12.379], [5.512, 3.273, 8.541], [0.095, 1.511, 8.373], [1.839, 2.697, 12.114], [5.506, 4.794, 11.89], [1.515, 4.666, 10.753], [10.241, 5.167, 13.638], [6.562, 4.777, 6.017], [7.896, 5.867, 12.559], [7.25, 0.077, 13.004], [8.748, 10.01, 9.484], [9.449, 0.382, 8.276], [4.343, 6.039, 6.341], [8.344, 2.953, 5.538], [6.685, 0.757, 11.656], [5.436, 2.814, 10.054], [5.707, 7.132, 12.44], [0.892, 5.282, 7.212], [4.426, 1.811, 6.299], [4.299, 2.592, 7.722], [5.72, 2.302, 5.451], [7.485, 2.081, 22.85], [0.492, 3.096, 19.145], [2.232, 0.938, 23.269], [0.503, 8.338, 19.188], [3.984, 2.088, 22.849], [5.741, 9.73, 19.578], [9.386, 0.493, 17.859], [2.229, 6.191, 23.277], [0.482, 3.341, 21.27], [9.232, 8.631, 23.218], [9.19, 10.327, 15.825], [9.266, 9.776, 19.531], [3.978, 3.152, 19.125], [5.737, 0.937, 23.272], [3.862, 1.684, 17.432], [3.823, 6.955, 17.489], [2.253, 1.948, 19.446], [7.464, 3.16, 19.127], [7.726, 4.522, 17.699], [0.48, 5.866, 21.462], [3.98, 7.341, 22.847], [2.238, 0.48, 18.062], [9.233, 9.999, 21.74], [9.256, 5.81, 18.12], [7.418, 8.316, 19.196], [5.671, 4.389, 19.52], [8.294, 8.515, 15.981], [2.237, 7.216, 19.4], [9.23, 6.189, 23.28], [0.481, 2.084, 22.85], [5.734, 10.002, 21.744], [9.184, 7.224, 19.549], [5.732, 6.193, 23.276], [2.251, 9.735, 19.634], [5.779, 7.194, 19.148], [2.18, 4.509, 19.518], [7.485, 0.616, 21.452], [5.732, 3.379, 23.224], [9.233, 3.376, 23.232], [2.231, 10.005, 21.74], [2.229, 8.632, 23.213], [0.481, 8.592, 21.26], [7.483, 7.338, 22.849], [0.481, 0.619, 21.454], [9.232, 4.748, 21.757], [7.492, 3.339, 21.271], [5.728, 8.634, 23.219], [0.595, 9.712, 17.687], [3.983, 8.593, 21.261], [7.609, 1.774, 17.428], [2.204, 5.852, 17.799], [1.831, 5.754, 15.575], [9.236, 1.996, 19.288], [5.657, 0.414, 17.848], [0.308, 4.399, 17.513], [7.487, 8.588, 21.262], [3.981, 5.865, 21.464], [0.583, 1.725, 17.522], [3.986, 0.619, 21.456], [5.732, 4.753, 21.754], [2.234, 3.379, 23.224], [7.444, 9.684, 17.652], [9.319, 4.493, 19.672], [7.774, 7.115, 17.4], [0.48, 7.34, 22.846], [5.273, 5.809, 15.206], [4.019, 8.235, 19.092], [9.231, 0.932, 23.27], [0.388, 8.993, 12.942], [7.484, 5.865, 21.463], [2.229, 4.752, 21.753], [3.984, 3.341, 21.267], [2.218, 10.19, 11.445], [9.55, 7.288, 15.212], [4.112, 2.989, 16.005], [4.213, 9.219, 13.144], [6.79, 8.354, 14.82], [5.894, 9.94, 14.253], [0.766, 7.148, 14.004], [9.286, 0.89, 13.915], [0.5, 3.971, 15.372], [5.96, 3.36, 16.119], [3.692, 4.312, 17.44], [6.608, 6.551, 14.1], [5.697, 5.61, 17.318], [8.314, 2.531, 14.974], [3.528, 5.499, 14.505], [3.976, 9.718, 17.651], [5.726, 1.916, 19.172], [0.421, 6.944, 17.693]]}, "notes_on_the_results": {"known_limit": "Where our DFT code holds a lanthanide's 4f shell in the core, it uses pslibrary's PAW files with an added f projector. That projector was set by agreement with VASP, so a repeat in VASP isn't wholly independent. "}, "run_times": ["melt and quench of 2 cells with the learned potential PET-MAD, 64 runs (162 atoms): 2,444 to 7,464 s each on 4 vCPUs (AMD EPYC, Intel Xeon).", "r²SCAN relaxation in our DFT code, 128 runs (162 atoms): 111 to 1,557 s each on 16 vCPUs (AMD EPYC, Intel Xeon).", "HSE06 single point in our DFT code, 4 runs (162 atoms): 434 to 1,188 s each on 16 vCPUs (AMD EPYC, Intel Xeon)."]}